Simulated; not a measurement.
{"material": "amorphous Ti₂₃Ta₂₂Te₅₅ oxide", "nominal_atomic_percent": {"O": 67.85, "Ta": 7.07, "Te": 17.68, "Ti": 7.4}, "how_its_cells_were_made": "The learned potential PET-MAD-S 1.6 cooled 6 melts of about 100 atoms (starting temperature 3200 to 4200 K) at 69 to 93 K/ps, with its pressure corrected to DFT's, to 45% of their starting temperature, and then to 300 K in a few ps. VASP, in r²SCAN+rVV10 without spin, then relaxed each glass's atoms and volume at 0 K. Springs kept the hot anions from pairing. So fast a quench leaves more disorder than a real glass has, and the composition may really crystallise or unmix.", "cell": "Number 5 of 6. One cell's values scatter about the glass's.", "atoms_in_the_cell": {"O": 68, "Ta": 8, "Te": 17, "Ti": 7}, "structure": {"method": "A learned potential's quench, last relaxed in r²SCAN+rVV10 by our DFT code.", "cubic_cell_side_angstrom": 11.499, "positions_angstrom": {"O": [[10.66, 10.71, 10.13], [8.59, 2.44, 3.42], [3.1, 5.17, 5.81], [7.48, 5.64, 9.05], [9.29, 2.9, 6.01], [11.49, 7.93, 7.42], [1.29, 3.9, 4.08], [0.99, 6.7, 4.78], [2.29, 11.32, 1.09], [0.9, 8.87, 1.59], [1.14, 3.31, 6.83], [10.76, 3.93, 2.11], [5.61, 1.36, 10.94], [7.89, 7.77, 6.48], [2.96, 0.31, 6.96], [6.45, 9.1, 4.48], [3.69, 2.39, 4.89], [10.56, 5.27, 6.16], [5.56, 8.27, 2.39], [2.17, 2.33, 11.35], [7.84, 1.21, 1.17], [8.69, 4.9, 3.86], [5.87, 3.52, 9.52], [7.11, 10.46, 7.09], [3.43, 8.87, 1.09], [5.76, 8.16, 11.21], [4.37, 2.7, 7.38], [5.73, 10.82, 1.26], [2.48, 8.7, 3.97], [7.5, 5.09, 6.44], [8.56, 3.23, 10.32], [1.17, 11.12, 3.49], [2.08, 4.1, 1.61], [5.71, 0.71, 8.42], [10.59, 1.74, 11.09], [10.01, 0.03, 1.49], [6.23, 3.13, 1.83], [4.77, 9.31, 7.24], [9.93, 8.13, 4.85], [8.1, 7.41, 2.2], [8.74, 9.46, 0.35], [9.78, 9.99, 7.14], [2.83, 7.49, 6.69], [10.36, 7.38, 0.66], [4.04, 1.76, 1.84], [0.49, 0.97, 5.91], [5.82, 5.81, 2.13], [4.07, 10.59, 3.27], [4.77, 7.04, 4.62], [3.51, 7.47, 9.14], [9.31, 8.44, 9.26], [8.1, 10.14, 2.79], [7.21, 10.07, 10.03], [6.59, 0.55, 3.33], [9.76, 4.32, 8.41], [0.68, 10.64, 7.91], [2.85, 6.05, 3.13], [3.38, 4.6, 10.15], [5.14, 6.05, 7.43], [4.24, 10.14, 9.54], [10.01, 0.16, 4.22], [6.59, 8.15, 8.72], [10.78, 2.07, 8.3], [6.59, 2.3, 5.83], [0.61, 8.47, 9.98], [0.41, 4.13, 10.04], [6.05, 4.3, 4.29], [1.49, 6.18, 0.22]], "Ta": [[2.41, 9.83, 2.42], [5.96, 10.21, 8.59], [10.87, 9.33, 8.75], [5.87, 1.18, 1.24], [7.73, 3.75, 5.22], [8.6, 0.46, 2.83], [1.91, 4.35, 11.13], [11.03, 7.04, 5.85]], "Te": [[7.76, 8.26, 10.48], [8.36, 9.54, 5.94], [5.01, 4.2, 2.76], [9.45, 8.66, 1.97], [4.61, 7.4, 0.9], [0.05, 10.86, 4.96], [9.42, 0.23, 11.15], [3.31, 5.99, 7.81], [2.16, 1.62, 1.6], [4.87, 1.42, 6.05], [4.67, 2.08, 9.34], [1.34, 0.9, 7.71], [3.17, 9.15, 8.24], [6.51, 7.27, 3.8], [1.12, 5.29, 2.79], [7.7, 3.77, 8.73], [8.93, 3.96, 2.22]], "Ti": [[2.35, 3.59, 5.51], [2.98, 7.12, 4.73], [10.66, 3.57, 6.96], [5.81, 10.3, 3.05], [6.86, 6.66, 7.62], [10.45, 3.05, 9.79], [0.55, 7.77, 0.18]]}}, "density": {"method": "The volume that VASP's r²SCAN+rVV10 gave after the learned potential's quench.", "known_error": "It was 4% from the measured density (root mean square) in 45 oxide glasses and dense films.", "g_per_cm3": 5.5}, "thermal_conductivity": {"method": "Calculated by the harmonic theory of Allen and Feldman, in r²SCAN+rVV10 without spin, by our plane-wave PAW DFT code. That relaxed the cell's atoms again at its volume, to 0.003 eV/Å, and found its force constants by perturbation theory, at 500 eV and Γ. They were interpolated to 4×4×4 wavevectors, with the long-ranged forces of the Born charges. A mode's diffusivity sums its couplings to the others by the heat flux, and we gave that sum's delta function a Gaussian's standard deviation of 1 meV, which is four spacings of the lower half of the modes. The modes have Bose–Einstein statistics, and the structure is frozen at every temperature. Anharmonicity, the long free paths of sound waves, any electrons' heat and a film's interfaces are left out.", "known_error": "It usually reads low, and it failed its check on films. For about 55 bulk oxide glasses at room temperature, it gave a median 0.8 of the measured value, and 0.65 to 1.1 for eight in ten. About a quarter of those were measured as diffusivities, which we multiplied by our own heat capacities. For 19 oxide and nitride films the median was 0.8 too, but that range was 0.5 to 1.6, and it predicted the changes between one laboratory's films no better than assuming none. In–Zn and In–Ga–Zn oxides read 0.45 to 0.75, and no oxide of Hf or Zr could be checked. Other temperatures are nearly unchecked, and the cold values can be much lower still, as Si₃N₄'s was at 100 K.", "at_300_k_w_per_m_k": 0.546, "along_x_y_and_z_at_300_k_w_per_m_k": [0.589, 0.556, 0.494], "by_temperature_w_per_m_k": {"100 K": 0.303, "150 K": 0.398, "200 K": 0.463, "250 K": 0.511, "300 K": 0.546, "400 K": 0.592, "500 K": 0.618, "600 K": 0.635}}, "dielectric_response": {"method": "Perturbation theory in r²SCAN+rVV10 by our DFT code, on a shifted 2×2×2 mesh, with the ions' part from the harmonic modes at Γ. One soft mode can dominate that part in a cell.", "known_error": "These weren't themselves checked against measurements. In 356 oxide cells both constants were a median 2% above those of a method in VASP, whose static constant erred by about 25% against measured oxides. That one was 1.6 to 1.8 times too high for five of nine films with much La or Zr, and only 0.4 to 0.6 of the four highest measured constants, those of Nb₂O₅, SrTa₂O₆, LaLuO₃ and a bismuth borate.", "electronic_dielectric_constant": 4.37, "static_dielectric_constant": 18.5, "mean_born_charges_e": {"O": -2.36, "Ta": 6.35, "Te": 4.46, "Ti": 4.82}}, "run_times": ["r²SCAN+rVV10 relaxation, perturbation theory with a field and Allen–Feldman sums in our DFT code (100 atoms): 752 s on 16 vCPUs (AMD EPYC)."]}